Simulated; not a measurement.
{"subject": "A step of wet etching: the Ge–O bond of GeH(SiH₃)₂–OH, attacked in water by HF₂⁻, with 3 further water molecules", "context": "The cluster is a free molecule that stands for one site of SiGe, with no lattice to hold it. The etchant is met in buffered and dilute HF. Clusters and etchants are crossed systematically, so this needn't be a workable etch, and one step's rate isn't a film's etch rate.", "cluster_smiles": "[SiH3][GeH:1]([SiH3])[OH:2]", "etchant_smiles": "[F-:3].F", "numbered_atoms": "1 is the centre, 2 leaves it, and 3 or an atom like it attacks. Protons on N, O, S and halogens are free to move, so the names are of the starting forms.", "total_charge": -1, "method": {"search": "A learned potential (OrbMol-v2), with a correction for the solvent that we fitted to DFT, searched at random for the complexes, intermediates and saddles, with protons passing directly or by way of the other molecules. It kept only paths on which the named etchant breaks the named bond, though a water may bind the centre too, and which leave the cluster's other bonds whole. So an attack by another of the molecules, on another bond or on a capping group may be faster. Most of that search ran on a quicker network that we taught to copy the potential, which then refined the lowest. All structures are closed shells, so no path by way of radicals, or of the solid's own electrons and holes, was searched.", "structures_and_vibrations": "B3LYP-D4 in PySCF, in a C-PCM continuum of water with SMD's radii (but at least 2 Å for metals), then converged the lowest candidates, followed each saddle downhill to both its ends by relaxations in short steps, and gave the vibrations, by differences of its forces. Its basis is def2-SVP on H to F, and def2-TZVP on heavier atoms without the main groups' f functions, with diffuse functions on N, chalcogens and halogens. Every structure, vibration and energy here is from DFT or beyond. ", "energies": "Final energies are single points by PySCF, in the def2-TZVPD basis with density fitting, in SMD's continuum of water at 25 °C, with SMD18's radii for Br and I and at least 2 Å for each metal. Elements past Kr have def2's scalar-relativistic core potentials, and there is no other relativity, no spin–orbit coupling and no counterpoise correction. The second continuum is C-PCM, with 1.2 times the van der Waals radii (1.32 Å for H, and at least 2.4 Å for metals) and no surface tensions. The values in a vacuum are on the same structures. There most ions with two or more negative charges don't bind their last electrons, which only the basis holds in. CCSD(T) is a composite estimate of its basis limit in a vacuum, with ωB97M-V's solvation energy added: Hartree–Fock in quadruple zeta, MP2's correlation extrapolated from triple and quadruple zeta (both by PySCF), and Psi4's DLPNO-CCSD(T) less its local MP2 in triple zeta, with its normal cut-offs, but for a tight one on pairs and looser ones on triples. The bases are jun-cc-pV(n+d)Z for H, B to F and Al to Cl, cc-pwCVnZ for the d block, and aug-cc-pwCVnZ less its highest diffuse shell for the heavier p block, with core potentials from Cu on. The d block's outer cores and the heavier p block's d shells are correlated, and other cores are frozen. On 14 small reactions of ours, the local approximation was 0.014 eV (0.6% of their mean size) from canonical CCSD(T) on average, and at most 0.04 eV (3%), and bound every complex a little too weakly.", "charges_and_bond_orders": "Charges, Wiberg's bond orders (both in intrinsic atomic orbitals) and frontier levels are ωB97M-V's in SMD. Atoms are numbered by their lines in that point's own structure, and angles are in degrees.", "free_energies": "A free energy adds to each method's energy the zero-point and thermal terms of a rigid rotor and harmonic oscillator, with Grimme's free-rotor entropy for soft modes, at 1 mol/L. Each state is the lowest arrangement that was found for it, with no symmetry number or entropy of conformers, so values are for one bond. Changes of conformer and of hydrogen bonds, the moves of protons away from an intermediate's centre or within the reactants' and products' complexes, and a metal's uptake of water are all taken to be fast.", "barriers_and_rates": "The barrier is the largest rise in free energy along the path, from the separate reactants, their complex, or any intermediate that is reached before that rise's top. B3LYP-D4, with estimated thermal terms, judges which minima off the path are so reached. But where such a minimum seemed deep enough to raise the barrier, and its way in lay within about 30 kJ/mol of that top, ωB97M-V at 25 °C settles it for all methods. Every method's barrier is along the path that is lowest by ωB97M-V, which needn't be its own lowest. Rates are Eyring's, with no tunnelling or recrossing. The continuum is that of pure water at 25 °C at every temperature, which is a rough stand-in for a hot or concentrated bath, and its own entropy is counted in the energy. Bringing molecules together costs a gas's entropy here, so a barrier from the separate reactants probably grows too fast with temperature, by roughly 15 kJ/mol in 100 K, and these rates give no reliable activation energy."}, "known_errors": "These calculations missed their check against measurements, in every method. On 31 measured rates of molecules in water, ωB97M-V's barriers are 13 kJ/mol (17%) off on average, which is over a hundredfold in rate. It orders 49 of 53 clearly different pairs of molecules' rates rightly, but its differences are about as far off as the measured ones are large. Against 19 etch rates of Si, Ge and their compounds, each taken as one site's barrier, it's 27 kJ/mol (30%) off, and orders only 16 of 21 clear pairs rightly, so it doesn't predict selectivities. Its 22 activation energies are 30 kJ/mol (51%) too low on average. No molecule tested an oxidation, fluoride's attack on Si, or any bond of Si or Ge but Si–O, and nothing tested HfO₂, ZrO₂, a low-k film or any III–V compound but AlN. In our own tests, three new searches in place of the one, with an earlier and less thorough way of following them up, moved 102 barriers by 4 kJ/mol (6%) on average, 13 of them by over 10, and by at most 26. Converging and vibrating the structures again in a triple-zeta basis on every atom moved 21 smaller cases' barriers by 1.2 kJ/mol (1.4%) on average, and by at most 4. The forces leave out the grid's response. Adding it, on a finer grid, moved 34 structures' free energies by 0.3 kJ/mol on average (0.4% of a typical barrier), and by at most 3.", "separate_reactants": {"about": "The zero of every level is the cluster alone at 1 mol/L, and the etchant together with its waters at 1 mol/L, each in the continuum. The etchant's waters are arranged as in a further search, for forms with fewer hydrogen bonds, whose softer vibrations lower the free energy. ", "cluster": {"centre": "Ge2", "centre's_charge": 0.5, "centre's_neighbours": [{"atoms": "Ge2–O1", "group": "OH, which leaves", "length_ang": 1.845, "bond_order": 0.73, "charge": -0.89, "hydrogen_bonds_accepted": 0}, {"atoms": "Ge2–Si3", "group": "SiH₃", "length_ang": 2.402, "bond_order": 0.96, "charge": 0.42, "angle_from_the_leaving_atom": 108}, {"atoms": "Ge2–Si4", "group": "SiH₃", "length_ang": 2.402, "bond_order": 0.96, "charge": 0.42, "angle_from_the_leaving_atom": 108}, {"atoms": "Ge2–H6", "group": "H", "length_ang": 1.542, "bond_order": 0.95, "charge": -0.08, "angle_from_the_leaving_atom": 101}], "highest_filled_eV": -9.269, "lowest_empty_eV": 0.856}, "etchant_with_its_waters": {"molecules": "HF₂⁻ + 3 H₂O", "highest_filled_eV": -11.33, "imaginary_modes_counted_as_real_per_cm": ["52i"]}}, "mechanism": "associative: the centre takes a new group, and the bond breaks afterwards", "lowest_path_found": [{"point": "the reactants' complex", "molecules": "GeSi₂H₈O + HF₂⁻ + 3 H₂O", "free_energy_at_25_C_kJ_per_mol": {"ωB97M-V": 30.5, "PBE0-D3(BJ)": 26.3, "r²SCAN-D4": 21.8, "LC-ωPBE-D3(BJ)": 33.1, "ωB97M-V in C-PCM": 26.7}, "energy_without_thermal_terms_by_ωB97M-V_kJ_per_mol": -37.2, "centre": "Ge2", "centre's_charge": 0.49, "centre's_neighbours": [{"atoms": "Ge2–O4", "group": "OH, which leaves", "length_ang": 1.841, "bond_order": 0.72, "charge": -0.83, "hydrogen_bonds_accepted": 2}, {"atoms": "Ge2–Si1", "group": "SiH₃", "length_ang": 2.4, "bond_order": 0.97, "charge": 0.42, "angle_from_the_leaving_atom": 107}, {"atoms": "Ge2–Si3", "group": "SiH₃", "length_ang": 2.4, "bond_order": 0.97, "charge": 0.41, "angle_from_the_leaving_atom": 106}, {"atoms": "Ge2–H13", "group": "H", "length_ang": 1.542, "bond_order": 0.95, "charge": -0.07, "angle_from_the_leaving_atom": 102}]}, {"point": "held point 1", "what": "No lower saddle was found for this part, in which Ge2–F5 forms. In its place this is the structure relaxed with Ge2–F5 held apart, from which DFT falls to the bonded side when it's let go.", "force_left_on_that_bond_eV_per_ang": 0.08, "free_energy_at_25_C_kJ_per_mol": {"ωB97M-V": 53.5, "PBE0-D3(BJ)": 56.1, "r²SCAN-D4": 52.8, "LC-ωPBE-D3(BJ)": 54.3, "ωB97M-V in C-PCM": 56.5}, "energy_without_thermal_terms_by_ωB97M-V_kJ_per_mol": -8.1, "centre": "Ge2", "centre's_charge": 0.47, "centre's_neighbours": [{"atoms": "Ge2–O4", "group": "OH, which leaves", "length_ang": 1.885, "bond_order": 0.65, "charge": -0.8, "hydrogen_bonds_accepted": 1}, {"atoms": "Ge2–Si1", "group": "SiH₃", "length_ang": 2.398, "bond_order": 0.97, "charge": 0.43, "angle_from_the_leaving_atom": 103}, {"atoms": "Ge2–Si3", "group": "SiH₃", "length_ang": 2.399, "bond_order": 0.97, "charge": 0.43, "angle_from_the_leaving_atom": 103}, {"atoms": "Ge2–F5", "group": "F", "length_ang": 3.367, "bond_order": 0, "charge": -0.69, "hydrogen_bonds_accepted": 3, "angle_from_the_leaving_atom": 168}, {"atoms": "Ge2–H13", "group": "H", "length_ang": 1.538, "bond_order": 0.95, "charge": -0.07, "angle_from_the_leaving_atom": 99}], "other_imaginary_modes_counted_as_real_per_cm": ["9i"]}, {"point": "intermediate 1", "what": "an adduct", "molecules": "GeSi₂H₈OF⁻ + HF + 3 H₂O", "free_energy_at_25_C_kJ_per_mol": {"ωB97M-V": 41.5, "PBE0-D3(BJ)": 45.4, "r²SCAN-D4": 38.3, "LC-ωPBE-D3(BJ)": 46.6, "ωB97M-V in C-PCM": 37.5}, "energy_without_thermal_terms_by_ωB97M-V_kJ_per_mol": -27.4, "centre": "Ge2", "centre's_charge": 0.49, "centre's_neighbours": [{"atoms": "Ge2–O4", "group": "OH, which leaves", "length_ang": 1.968, "bond_order": 0.52, "charge": -0.82, "hydrogen_bonds_accepted": 1}, {"atoms": "Ge2–Si1", "group": "SiH₃", "length_ang": 2.386, "bond_order": 0.97, "charge": 0.43, "angle_from_the_leaving_atom": 101}, {"atoms": "Ge2–Si3", "group": "SiH₃", "length_ang": 2.385, "bond_order": 0.98, "charge": 0.44, "angle_from_the_leaving_atom": 97}, {"atoms": "Ge2–F5", "group": "F", "length_ang": 2.29, "bond_order": 0.19, "charge": -0.66, "hydrogen_bonds_accepted": 2, "angle_from_the_leaving_atom": 178}, {"atoms": "Ge2–H13", "group": "H", "length_ang": 1.538, "bond_order": 0.94, "charge": -0.08, "angle_from_the_leaving_atom": 96}]}, {"point": "saddle 1", "what": "Between the two ends of its descents, H18 moves from F6 to O8 and H22 moves from O8 to O4.", "unstable_mode_per_cm": "821i", "that_mode_mostly_changes": ["O4–H22", "O8–H22", "F6–H18", "O8–H18"], "free_energy_at_25_C_kJ_per_mol": {"ωB97M-V": 53.6, "PBE0-D3(BJ)": 54.0, "r²SCAN-D4": 41.2, "LC-ωPBE-D3(BJ)": 55.0, "ωB97M-V in C-PCM": 54.5}, "energy_without_thermal_terms_by_ωB97M-V_kJ_per_mol": -6.9, "centre": "Ge2", "centre's_charge": 0.49, "centre's_neighbours": [{"atoms": "Ge2–O4", "group": "OH, which leaves", "length_ang": 2.035, "bond_order": 0.45, "charge": -0.81, "hydrogen_bonds_accepted": 1}, {"atoms": "Ge2–Si1", "group": "SiH₃", "length_ang": 2.391, "bond_order": 0.97, "charge": 0.42, "angle_from_the_leaving_atom": 97}, {"atoms": "Ge2–Si3", "group": "SiH₃", "length_ang": 2.387, "bond_order": 0.97, "charge": 0.44, "angle_from_the_leaving_atom": 99}, {"atoms": "Ge2–F5", "group": "F", "length_ang": 2.152, "bond_order": 0.26, "charge": -0.66, "hydrogen_bonds_accepted": 2, "angle_from_the_leaving_atom": 171}, {"atoms": "Ge2–H13", "group": "H", "length_ang": 1.531, "bond_order": 0.94, "charge": -0.08, "angle_from_the_leaving_atom": 88}], "other_changing_bonds": [{"atoms": "O4–H22", "length_ang": 1.265, "bond_order": 0.38}, {"atoms": "F6–H18", "length_ang": 1.223, "bond_order": 0.34}, {"atoms": "O8–H18", "length_ang": 1.139, "bond_order": 0.5}, {"atoms": "O8–H22", "length_ang": 1.163, "bond_order": 0.47}], "other_imaginary_modes_counted_as_real_per_cm": ["24i"]}, {"point": "intermediate 2", "what": "an adduct", "molecules": "GeSi₂H₉OF + F⁻ + 3 H₂O", "free_energy_at_25_C_kJ_per_mol": {"ωB97M-V": 28.2, "PBE0-D3(BJ)": 33.6, "r²SCAN-D4": 27.3, "LC-ωPBE-D3(BJ)": 34.6, "ωB97M-V in C-PCM": 24.6}, "energy_without_thermal_terms_by_ωB97M-V_kJ_per_mol": -46.8, "centre": "Ge2", "centre's_charge": 0.53, "centre's_neighbours": [{"atoms": "Ge2–O4", "group": "OH₂, which leaves", "length_ang": 2.457, "bond_order": 0.18, "charge": -0.79, "hydrogen_bonds_accepted": 0}, {"atoms": "Ge2–Si1", "group": "SiH₃", "length_ang": 2.394, "bond_order": 0.97, "charge": 0.42, "angle_from_the_leaving_atom": 85}, {"atoms": "Ge2–Si3", "group": "SiH₃", "length_ang": 2.389, "bond_order": 0.97, "charge": 0.44, "angle_from_the_leaving_atom": 80}, {"atoms": "Ge2–F6", "group": "F", "length_ang": 1.886, "bond_order": 0.48, "charge": -0.67, "hydrogen_bonds_accepted": 0, "angle_from_the_leaving_atom": 176}, {"atoms": "Ge2–H13", "group": "H", "length_ang": 1.537, "bond_order": 0.94, "charge": -0.09, "angle_from_the_leaving_atom": 80}]}, {"point": "held point 2", "what": "No lower saddle was found for this part, in which Ge2–O4 breaks. In its place this is the structure relaxed with Ge2–O4 held apart, from which DFT falls to the bonded side when it's let go.", "force_left_on_that_bond_eV_per_ang": 0.06, "free_energy_at_25_C_kJ_per_mol": {"ωB97M-V": 32.8, "PBE0-D3(BJ)": 40.1, "r²SCAN-D4": 33.0, "LC-ωPBE-D3(BJ)": 38.6, "ωB97M-V in C-PCM": 37.7}, "energy_without_thermal_terms_by_ωB97M-V_kJ_per_mol": -33.7, "centre": "Ge2", "centre's_charge": 0.52, "centre's_neighbours": [{"atoms": "Ge2–O4", "group": "OH₂, which leaves", "length_ang": 3.458, "bond_order": 0, "charge": -0.86, "hydrogen_bonds_accepted": 0}, {"atoms": "Ge2–Si1", "group": "SiH₃", "length_ang": 2.397, "bond_order": 0.97, "charge": 0.44, "angle_from_the_leaving_atom": 82}, {"atoms": "Ge2–Si3", "group": "SiH₃", "length_ang": 2.402, "bond_order": 0.97, "charge": 0.44, "angle_from_the_leaving_atom": 84}, {"atoms": "Ge2–F6", "group": "F", "length_ang": 1.849, "bond_order": 0.55, "charge": -0.6, "hydrogen_bonds_accepted": 1, "angle_from_the_leaving_atom": 169}, {"atoms": "Ge2–H13", "group": "H", "length_ang": 1.537, "bond_order": 0.94, "charge": -0.07, "angle_from_the_leaving_atom": 69}], "other_imaginary_modes_counted_as_real_per_cm": ["48i"]}, {"point": "the products' complex", "molecules": "GeSi₂H₇F₂⁻ + 4 H₂O", "free_energy_at_25_C_kJ_per_mol": {"ωB97M-V": 12.9, "PBE0-D3(BJ)": 25.3, "r²SCAN-D4": 14.7, "LC-ωPBE-D3(BJ)": 22.8, "ωB97M-V in C-PCM": 13.1}, "energy_without_thermal_terms_by_ωB97M-V_kJ_per_mol": -60.2, "centre": "Ge2", "centre's_charge": 0.54, "centre's_neighbours": [{"atoms": "Ge2–O4", "group": "OH₂, which leaves", "length_ang": 3.949, "bond_order": 0, "charge": -0.87, "hydrogen_bonds_accepted": 0}, {"atoms": "Ge2–Si1", "group": "SiH₃", "length_ang": 2.393, "bond_order": 0.97, "charge": 0.42}, {"atoms": "Ge2–Si3", "group": "SiH₃", "length_ang": 2.388, "bond_order": 0.97, "charge": 0.44}, {"atoms": "Ge2–F5", "group": "F", "length_ang": 1.978, "bond_order": 0.39, "charge": -0.66, "hydrogen_bonds_accepted": 1}, {"atoms": "Ge2–F6", "group": "F", "length_ang": 2.122, "bond_order": 0.28, "charge": -0.65, "hydrogen_bonds_accepted": 2}, {"atoms": "Ge2–H13", "group": "H", "length_ang": 1.536, "bond_order": 0.94, "charge": -0.09}]}], "barrier": {"at_25_C_kJ_per_mol": {"ωB97M-V": 53.6, "PBE0-D3(BJ)": 56.1, "r²SCAN-D4": 52.8, "LC-ωPBE-D3(BJ)": 55.0, "ωB97M-V in C-PCM": 56.5}, "range_over_the_methods_kJ_per_mol": 3.7, "that_range_as_percent_of_ωB97M-V's_barrier": 7, "by_ωB97M-V_it_runs": "from the separate reactants to saddle 1", "its_parts_by_ωB97M-V_kJ_per_mol": {"energy_in_a_vacuum": -9.8, "the_continuum": 3.0, "zero_point_energy": -0.3, "thermal_enthalpy": -4.7, "minus_T_times_entropy": 65.5}, "the_same_rise_by_the_structures'_B3LYP-D4_kJ_per_mol": 54.3}, "rates": [{"celsius": 25, "barrier_by_ωB97M-V_kJ_per_mol": 53.6, "log10_of_the_rate_per_second_with_1_mol_per_L_of_etchant": {"ωB97M-V": 3.4, "PBE0-D3(BJ)": 3.0, "r²SCAN-D4": 3.5, "LC-ωPBE-D3(BJ)": 3.2, "ωB97M-V in C-PCM": 2.9}, "log10_of_the_dilute_rate_constant_from_the_separate_reactants_by_ωB97M-V_L_per_mol_s": 3.4}, {"celsius": 80, "barrier_by_ωB97M-V_kJ_per_mol": 65.4, "log10_of_the_rate_per_second_with_1_mol_per_L_of_etchant": {"ωB97M-V": 3.2, "PBE0-D3(BJ)": 3.0, "r²SCAN-D4": 3.5, "LC-ωPBE-D3(BJ)": 3.0, "ωB97M-V in C-PCM": 3.0}}], "another_path": {"mechanism": "associative: the centre takes a new group, and the bond breaks afterwards", "points": ["the reactants' complex", "held point 1", "intermediate 1", {"point": "saddle 2", "what": "Between the two ends of its descents, Ge2–O4 breaks, H18 moves from F6 to O8 and H22 moves from O8 to O4.", "unstable_mode_per_cm": "516i", "that_mode_mostly_changes": ["O4–H22", "F6–H18", "O8–H18", "O8–H22"], "free_energy_at_25_C_kJ_per_mol": {"ωB97M-V": 63.1, "PBE0-D3(BJ)": 58.8, "r²SCAN-D4": 49.7, "LC-ωPBE-D3(BJ)": 64.4, "ωB97M-V in C-PCM": 55.3}, "energy_without_thermal_terms_by_ωB97M-V_kJ_per_mol": 2.4, "centre": "Ge2", "centre's_charge": 0.53, "centre's_neighbours": [{"atoms": "Ge2–O4", "group": "OH, which leaves", "length_ang": 2.181, "bond_order": 0.33, "charge": -0.81, "hydrogen_bonds_accepted": 2}, {"atoms": "Ge2–Si1", "group": "SiH₃", "length_ang": 2.391, "bond_order": 0.97, "charge": 0.42, "angle_from_the_leaving_atom": 91}, {"atoms": "Ge2–Si3", "group": "SiH₃", "length_ang": 2.39, "bond_order": 0.97, "charge": 0.42, "angle_from_the_leaving_atom": 88}, {"atoms": "Ge2–F5", "group": "F", "length_ang": 1.962, "bond_order": 0.39, "charge": -0.71, "hydrogen_bonds_accepted": 0, "angle_from_the_leaving_atom": 175}, {"atoms": "Ge2–H13", "group": "H", "length_ang": 1.538, "bond_order": 0.93, "charge": -0.1, "angle_from_the_leaving_atom": 83}], "other_changing_bonds": [{"atoms": "O4–H22", "length_ang": 1.334, "bond_order": 0.33}, {"atoms": "F6–H18", "length_ang": 1.157, "bond_order": 0.39}, {"atoms": "O8–H18", "length_ang": 1.191, "bond_order": 0.44}, {"atoms": "O8–H22", "length_ang": 1.112, "bond_order": 0.53}]}, "the products' complex"], "barrier_at_25_C_kJ_per_mol": {"ωB97M-V": 63.1, "PBE0-D3(BJ)": 58.8, "r²SCAN-D4": 52.8, "LC-ωPBE-D3(BJ)": 64.4, "ωB97M-V in C-PCM": 56.5}}, "net_reaction": {"about": "That bond's reaction with the neutral reagent, between separate molecules in the continuum with no explicit water, each at 1 mol/L but for water, which is pure. Against eight measured equilibria, ωB97M-V's net reactions are 28 kJ/mol (109%) too favourable for the four in which HF replaces a borate's OH, and 6 (47%) off on average for the rest. Against the NBS tables (Wagman et al., J. Phys. Chem. Ref. Data 11, Suppl. 2, 1982), ωB97M-V in SMD hydrates a lone HF 14 kJ/mol (43%) too weakly, and a water 4 kJ/mol (16%) too strongly, which by itself makes the side with HF too high.", "smiles": "F + [OH][GeH]([SiH3])[SiH3] >> O + [F][GeH]([SiH3])[SiH3]", "free_energy_at_25_C_kJ_per_mol": {"ωB97M-V": -32.4, "PBE0-D3(BJ)": -28.9, "r²SCAN-D4": -31.7, "LC-ωPBE-D3(BJ)": -31.2, "CCSD(T)": -27.7, "ωB97M-V in C-PCM": -30.6}, "energy_without_thermal_terms_by_ωB97M-V_kJ_per_mol": -40.1}, "other_saddles_or_held_points": {"about": "These are the structures' own B3LYP-D4 energies, with no thermal terms, above the reactants' complex. None is on the paths above.", "list": [{"between": ["the reactants' complex", "intermediate 2"], "is_a_saddle": true, "energy_kJ_per_mol": 34.5, "changing_bonds_ang": ["Ge–F 3.15", "O–H 1.36", "F–H 1.03"]}, {"between": ["intermediate 2", "an adduct"], "is_a_saddle": true, "energy_kJ_per_mol": 39.1, "changing_bonds_ang": ["Ge–F 3.15", "Ge–O 3.23"]}]}, "starts_in_the_search": 9481, "series": ["Ge–OH, with H or SiH₃ on the centre, in which what changes is the number of SiH₃ groups on the centre", "GeH(SiH₃)₂–OH with each etchant"], "structures_ang": {"the separate cluster": ["O -0.062 -1.923 1.148", "Ge 0.509 -0.267 0.570", "Si -1.205 1.333 1.089", "Si 1.058 -0.444 -1.761", "H -0.868 -2.200 0.685", "H 1.766 -0.060 1.440", "H -2.443 0.994 0.341", "H -0.759 2.695 0.695", "H -1.500 1.316 2.546", "H -0.163 -0.792 -2.533", "H 1.589 0.853 -2.253", "H 2.079 -1.503 -1.968"], "the reactants' complex": ["Si -1.654 1.320 2.785", "Ge -1.799 -0.102 0.857", "Si -2.801 0.903 -1.078", "O -0.079 -0.546 0.374", "F 3.064 -1.884 -1.513", "F 3.552 0.347 -1.385", "O 1.502 1.594 -0.186", "O 1.966 -2.326 0.987", "O 0.366 -1.750 -2.106", "H -3.018 1.638 3.283", "H -0.968 2.584 2.415", "H -0.883 0.647 3.862", "H -2.415 -1.476 1.190", "H -4.199 1.312 -0.785", "H -2.016 2.106 -1.459", "H -2.799 -0.055 -2.213", "H 0.467 0.261 0.182", "H 3.330 -0.735 -1.454", "H 1.073 2.160 -0.846", "H 2.267 1.185 -0.657", "H 1.184 -1.738 0.880", "H 2.423 -2.243 0.124", "H 0.102 -1.343 -1.250", "H 1.334 -1.858 -2.005"], "held point 1": ["Si 0.147 0.767 2.167", "Ge 0.113 1.048 -0.215", "Si 1.894 0.151 -1.548", "O 0.303 2.911 -0.439", "F -0.853 -2.172 -0.041", "F -1.526 4.395 0.185", "O -1.300 -2.081 -2.588", "O -2.965 -1.194 1.097", "O 1.542 -2.189 0.941", "H -0.331 -0.565 2.598", "H 1.536 0.979 2.650", "H -0.725 1.816 2.757", "H -1.277 0.870 -0.847", "H 3.163 0.170 -0.779", "H 2.046 1.031 -2.737", "H 1.602 -1.228 -2.006", "H 1.145 3.249 -0.095", "H -0.770 3.782 -0.060", "H -0.433 -2.013 -3.013", "H -1.100 -2.110 -1.610", "H -2.135 -1.565 0.683", "H -2.783 -1.185 2.047", "H 0.622 -2.196 0.551", "H 2.084 -2.671 0.301"], "intermediate 1": ["Si -1.061 0.867 2.363", "Ge -0.871 1.228 0.012", "Si -0.891 -0.629 -1.484", "O -2.665 1.908 -0.423", "F 1.222 0.414 0.463", "F -4.529 0.483 0.027", "O 2.951 0.501 -1.487", "O 1.690 -2.031 1.246", "O 3.481 -2.227 -0.934", "H -2.388 1.307 2.872", "H -0.908 -0.580 2.660", "H -0.008 1.618 3.094", "H -0.107 2.485 -0.438", "H 0.207 -0.498 -2.476", "H -0.697 -1.887 -0.720", "H -2.182 -0.716 -2.217", "H -2.829 2.771 -0.012", "H -3.716 1.111 -0.158", "H 2.430 0.568 -2.301", "H 2.275 0.518 -0.755", "H 1.466 -1.097 0.983", "H 0.881 -2.535 1.073", "H 3.372 -1.295 -1.226", "H 2.878 -2.284 -0.160"], "saddle 1": ["Si -0.984 1.032 -1.026", "Ge 0.421 -0.625 -0.027", "Si 2.380 -1.317 -1.202", "O -0.775 -2.226 -0.408", "F 1.549 1.068 0.673", "F -2.310 0.037 2.370", "O -0.144 1.638 2.778", "O -2.723 -1.828 0.981", "O 2.609 2.844 -0.954", "H -0.207 1.730 -2.085", "H -2.179 0.414 -1.660", "H -1.437 2.042 -0.039", "H 0.325 -0.986 1.458", "H 3.505 -1.507 -0.250", "H 2.156 -2.592 -1.933", "H 2.766 -0.272 -2.185", "H -1.025 -2.316 -1.341", "H -2.521 -0.919 1.638", "H 0.493 1.476 2.049", "H -0.904 1.040 2.589", "H -3.488 -1.620 0.421", "H -1.821 -2.043 0.279", "H 2.203 2.174 -0.348", "H 2.111 2.755 -1.779"], "intermediate 2": ["Si 0.778 0.900 1.555", "Ge -0.798 1.846 0.023", "Si -0.038 2.752 -2.053", "O -0.461 -0.220 -1.263", "F -1.440 -2.260 -0.032", "F -1.182 3.448 0.941", "O 2.097 -1.324 -1.402", "O 0.964 -3.130 0.322", "O -2.635 -1.465 2.131", "H 2.090 0.727 0.880", "H 0.313 -0.423 2.043", "H 0.961 1.803 2.721", "H -2.226 1.276 0.056", "H -1.025 2.484 -3.129", "H 0.158 4.222 -1.941", "H 1.258 2.127 -2.422", "H 0.473 -0.506 -1.392", "H -0.889 -0.995 -0.794", "H 2.719 -0.759 -0.920", "H 1.794 -1.995 -0.739", "H 0.015 -2.820 0.232", "H 1.201 -2.956 1.245", "H -1.970 -0.972 2.632", "H -2.159 -1.763 1.306"], "held point 2": ["Si 1.353 0.329 0.947", "Ge -0.132 1.405 -0.598", "Si 0.862 2.589 -2.437", "O 0.538 -1.414 -2.485", "F -0.359 -2.006 -0.129", "F -0.813 2.779 0.433", "O -2.364 1.357 2.372", "O 1.048 -3.660 1.283", "O -2.393 -1.173 1.214", "H 2.200 1.419 1.505", "H 2.234 -0.627 0.240", "H 0.627 -0.317 2.062", "H -1.427 0.665 -0.966", "H -0.193 3.250 -3.245", "H 1.788 3.616 -1.896", "H 1.620 1.637 -3.286", "H 1.456 -1.139 -2.350", "H 0.206 -1.652 -1.574", "H -1.882 1.943 1.761", "H -2.331 0.469 1.945", "H 0.520 -3.002 0.749", "H 1.594 -3.119 1.872", "H -1.596 -1.496 0.700", "H -2.556 -1.854 1.883"], "the products' complex": ["Si -1.170 0.851 -1.167", "Ge -0.313 -0.727 0.414", "Si -1.535 -1.238 2.401", "O 2.208 0.087 -2.515", "F -0.986 -2.260 -0.639", "F 0.517 0.888 1.513", "O 2.626 1.388 -0.021", "O 0.789 -2.372 -2.636", "O -1.183 2.828 2.136", "H -2.552 1.225 -0.761", "H -0.351 2.086 -1.221", "H -1.238 0.250 -2.524", "H 1.128 -1.244 0.291", "H -0.600 -1.505 3.526", "H -2.412 -2.424 2.220", "H -2.384 -0.074 2.765", "H 1.715 -0.758 -2.439", "H 1.853 1.270 0.585", "H 2.636 2.333 -0.232", "H 2.292 0.449 -1.607", "H 1.387 -3.111 -2.449", "H 0.112 -2.408 -1.917", "H -1.999 2.358 2.361", "H -0.541 2.110 1.916"], "saddle 2": ["Si 3.084 0.192 -0.346", "Ge 1.118 0.979 0.765", "Si 0.169 3.099 0.205", "O -0.152 0.078 -0.762", "F 2.195 1.662 2.257", "F -3.372 -1.537 0.866", "O -2.058 -3.697 -0.122", "O -2.553 0.298 -0.348", "O 0.452 -2.530 -0.550", "H 4.143 1.234 -0.282", "H 3.604 -1.032 0.321", "H 2.825 -0.126 -1.774", "H 0.347 0.041 1.710", "H 0.799 4.216 0.956", "H 0.345 3.351 -1.250", "H -1.292 3.102 0.493", "H 0.044 0.388 -1.660", "H -2.967 -0.622 0.285", "H -2.566 -2.942 0.249", "H -1.162 -3.323 -0.282", "H -2.690 1.113 0.160", "H -1.461 0.210 -0.541", "H 0.923 -2.589 0.295", "H 0.226 -1.562 -0.646"]}, "run_times": ["search by a learned potential (OrbMol-v2) plus a model of solvation (24 atoms): 714 s on 32 vCPUs (AMD EPYC).", "convergence of saddles, with the descents to their ends, by B3LYP-D4 in C-PCM water, in PySCF, 7 runs (24 atoms): 333 to 940 s each on 8 vCPUs (AMD EPYC, Intel Xeon).", "relaxation of the lowest candidates by B3LYP-D4 in C-PCM water, in PySCF, 4 runs (24 atoms): 357 to 399 s each on 8 vCPUs (Intel Xeon).", "vibrations by B3LYP-D4 in C-PCM water, in PySCF, 8 runs (24 atoms): 595 to 767 s each on 16 vCPUs (AMD EPYC, Intel Xeon).", "def2-TZVPD single points in PySCF, in four functionals in SMD water, and in ωB97M-V also in C-PCM and a vacuum, 14 runs (2 to 24 atoms): 11 to 1,002 s each on 4 vCPUs (AMD EPYC, Intel Xeon).", "search by a learned potential (OrbMol-v2) plus a model of solvation, 3 runs (11 to 12 atoms): 15 to 333 s each on 16 vCPUs (AMD EPYC).", "relaxation of the lowest candidates by B3LYP-D4 in C-PCM water, in PySCF, 5 runs (2 to 12 atoms): 12 to 105 s each on 4 vCPUs (AMD EPYC).", "vibrations by B3LYP-D4 in C-PCM water, in PySCF, 5 runs (2 to 12 atoms): 7 to 249 s each on 4 vCPUs (AMD EPYC).", "search by a learned potential (OrbMol-v2) plus a model of solvation, 2 runs (2 to 3 atoms): 10 to 11 s each on 4 vCPUs (AMD EPYC)."]}